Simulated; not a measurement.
{"series": "the step Si–Si + HF → Si–F + H–Si, at the O vacancy of amorphous SiO₂ in a stack of HfO₂/SiO₂ on Si(001), by its depth at interface 1, the upper (001) face of Si under SiO₂", "what_changes": "its depth, and with it the local bonds and strain, which differ from site to site", "about": "These values are gathered from the members' own records, and the series may have further members that aren't given here. A pair of members is compared in the methods that have both. The methods disagree on it if two put it in opposite orders, each by more than any stated margin, and it's otherwise too close to tell if one is within that margin. Signs are counted likewise. A percentage is null where the mean size is within the margin. Agreement between methods doesn't show that they're right.", "quantities": [{"quantity": "the barrier from the start, in eV", "methods_and_checks": ["Plane-wave PAW DFT, with waves that fade out about a cutoff of 510 eV and end at 561, the one k-point (¼, ¼, ¼) and 0.01 eV of Gaussian smearing. A learned potential proposed each route, and r²SCAN and HSE06 each relaxed its ends and its elastic band, unless a member's note says otherwise. The other hybrids are single points on HSE06's path, and the other functionals on r²SCAN's. Each member has its own lowest route, so the partner atoms can differ, as well as what the series changes. A route has a start and an end. Each is this route's own local minimum, with the reactants or the products side by side, and their lowest form can lie well under it. A site alone was relaxed once from the clean stack's structure, with no search for lower forms. Against 10 measured activation energies of H₂'s reaction with dangling bonds and of the H's loss, with zero-point terms, HSE06 was 0.35 eV off on average (16% of their size). That missed our marks, but beat predicting no change between like cases. The others' mean misses were: HISS 0.36 eV (17%), r²SCAN 0.39 eV (18%). At the Si and Ge of a channel, its barriers counted from H₂ in the gas were on average 0.33 eV too low (21%), and its energies to free an H atom 0.48 eV too high (18%). Some of the measured barriers count from H₂ dissolved in the oxide, which could move that first error by 0.1 eV (6%) either way. Those are all in Si, SiGe, SiC or SiO₂, and no other material's, passivant's or step's energy was checked."], "members": [{"member": "at a depth of -0.3 Å (O99, which was bonded to two O and two Si)", "note": "In HSE06 the path passes a well of at least 0.35 eV, so it is more than one step, and only one of its tops was climbed.", "HSE06": 1.33, "HISS": 1.43, "r²SCAN": 1.17, "r²SCAN+rVV10": 1.18, "RPBE": 1.08}, {"member": "at a depth of 0.7 Å (O100, which was bonded to four O)", "note": "In HSE06 and r²SCAN the program warned that an end may lie above its minimum, which would make the barrier from it too low. In HSE06 the path dips at least 0.07 eV under its start on that side of the top, so the barrier from that dip is higher. In r²SCAN another route's start, with the reactants placed otherwise, lies 0.06 eV under this one's, so the barrier from there is that much higher.", "HSE06": 1.16, "HISS": 1.29, "r²SCAN": 1.08, "r²SCAN+rVV10": 1.09, "RPBE": 0.95}, {"member": "at a depth of 1.1 Å (O107, which was bonded to four O)", "note": "In HSE06 and r²SCAN an atom over 5 Å away moves by over 0.4 Å between the ends, so the energies may include a change in the stack itself. The two paths differ in whether O173–Hf208, Hf239–O273 and Hf239–O286 change, so some of the functionals' spread may come from that.", "HSE06": 0.92, "HISS": 0.91, "r²SCAN": 0.88, "r²SCAN+rVV10": 0.89, "RPBE": 1.11}], "agreement": {"margin": 0.05, "all methods": {"on_each_member's_sign": {"agree": 3, "disagree": 0}, "on_each_pair's_order": {"agree": 1, "disagree": 1, "too_close_to_tell": 1}}, "HISS against HSE06": {"on_each_member's_sign": {"agree": 3, "disagree": 0}, "on_each_pair's_order": {"agree": 3, "disagree": 0}, "mean_difference": 0.0733, "mean_absolute_difference_as_percent_of_the_mean_size": 7.0, "mean_absolute_difference_in_changes_between_members_as_percent_of_their_mean_size": 34.1}, "r²SCAN against HSE06": {"on_each_member's_sign": {"agree": 3, "disagree": 0}, "on_each_pair's_order": {"agree": 3, "disagree": 0}, "mean_difference": -0.0933, "mean_absolute_difference_as_percent_of_the_mean_size": 8.2, "mean_absolute_difference_in_changes_between_members_as_percent_of_their_mean_size": 29.3}, "r²SCAN+rVV10 against HSE06": {"on_each_member's_sign": {"agree": 3, "disagree": 0}, "on_each_pair's_order": {"agree": 3, "disagree": 0}, "mean_difference": -0.0833, "mean_absolute_difference_as_percent_of_the_mean_size": 7.3, "mean_absolute_difference_in_changes_between_members_as_percent_of_their_mean_size": 29.3}, "RPBE against HSE06": {"on_each_member's_sign": {"agree": 3, "disagree": 0}, "on_each_pair's_order": {"agree": 1, "disagree": 1, "too_close_to_tell": 1}, "mean_difference": -0.09, "mean_absolute_difference_as_percent_of_the_mean_size": 19.1, "mean_absolute_difference_in_changes_between_members_as_percent_of_their_mean_size": 107.3}}}, {"quantity": "the reverse barrier, in eV", "methods_and_checks": ["Plane-wave PAW DFT, with waves that fade out about a cutoff of 510 eV and end at 561, the one k-point (¼, ¼, ¼) and 0.01 eV of Gaussian smearing. A learned potential proposed each route, and r²SCAN and HSE06 each relaxed its ends and its elastic band, unless a member's note says otherwise. The other hybrids are single points on HSE06's path, and the other functionals on r²SCAN's. Each member has its own lowest route, so the partner atoms can differ, as well as what the series changes. A route has a start and an end. Each is this route's own local minimum, with the reactants or the products side by side, and their lowest form can lie well under it. A site alone was relaxed once from the clean stack's structure, with no search for lower forms. Against 10 measured activation energies of H₂'s reaction with dangling bonds and of the H's loss, with zero-point terms, HSE06 was 0.35 eV off on average (16% of their size). That missed our marks, but beat predicting no change between like cases. The others' mean misses were: HISS 0.36 eV (17%), r²SCAN 0.39 eV (18%). At the Si and Ge of a channel, its barriers counted from H₂ in the gas were on average 0.33 eV too low (21%), and its energies to free an H atom 0.48 eV too high (18%). Some of the measured barriers count from H₂ dissolved in the oxide, which could move that first error by 0.1 eV (6%) either way. Those are all in Si, SiGe, SiC or SiO₂, and no other material's, passivant's or step's energy was checked."], "members": [{"member": "at a depth of -0.3 Å (O99, which was bonded to two O and two Si)", "note": "In HSE06 the path passes a well of at least 0.35 eV, so it is more than one step, and only one of its tops was climbed.", "HSE06": 1.73, "HISS": 1.88, "r²SCAN": 1.67, "r²SCAN+rVV10": 1.65, "RPBE": 1.55}, {"member": "at a depth of 0.7 Å (O100, which was bonded to four O)", "note": "In HSE06 and r²SCAN the program warned that an end may lie above its minimum, which would make the barrier from it too low. In HSE06 the path dips at least 0.07 eV under its start on that side of the top, so the barrier from that dip is higher. In r²SCAN another route's start, with the reactants placed otherwise, lies 0.06 eV under this one's, so the barrier from there is that much higher.", "HSE06": 2.83, "HISS": 3.13, "r²SCAN": 2.8, "r²SCAN+rVV10": 2.77, "RPBE": 2.49}, {"member": "at a depth of 1.1 Å (O107, which was bonded to four O)", "note": "In HSE06 and r²SCAN an atom over 5 Å away moves by over 0.4 Å between the ends, so the energies may include a change in the stack itself. The two paths differ in whether O173–Hf208, Hf239–O273 and Hf239–O286 change, so some of the functionals' spread may come from that.", "HSE06": 3.53, "HISS": 3.98, "r²SCAN": 3.42, "r²SCAN+rVV10": 3.37, "RPBE": 2.69}], "agreement": {"margin": 0.05, "all methods": {"on_each_member's_sign": {"agree": 3, "disagree": 0}, "on_each_pair's_order": {"agree": 3, "disagree": 0}}, "HISS against HSE06": {"on_each_member's_sign": {"agree": 3, "disagree": 0}, "on_each_pair's_order": {"agree": 3, "disagree": 0}, "mean_difference": 0.3, "mean_absolute_difference_as_percent_of_the_mean_size": 11.1, "mean_absolute_difference_in_changes_between_members_as_percent_of_their_mean_size": 16.7}, "r²SCAN against HSE06": {"on_each_member's_sign": {"agree": 3, "disagree": 0}, "on_each_pair's_order": {"agree": 3, "disagree": 0}, "mean_difference": -0.0667, "mean_absolute_difference_as_percent_of_the_mean_size": 2.5, "mean_absolute_difference_in_changes_between_members_as_percent_of_their_mean_size": 4.4}, "r²SCAN+rVV10 against HSE06": {"on_each_member's_sign": {"agree": 3, "disagree": 0}, "on_each_pair's_order": {"agree": 3, "disagree": 0}, "mean_difference": -0.1, "mean_absolute_difference_as_percent_of_the_mean_size": 3.7, "mean_absolute_difference_in_changes_between_members_as_percent_of_their_mean_size": 5.6}, "RPBE against HSE06": {"on_each_member's_sign": {"agree": 3, "disagree": 0}, "on_each_pair's_order": {"agree": 3, "disagree": 0}, "mean_difference": -0.453, "mean_absolute_difference_as_percent_of_the_mean_size": 16.8, "mean_absolute_difference_in_changes_between_members_as_percent_of_their_mean_size": 36.7}}}, {"quantity": "the reaction energy, in eV", "methods_and_checks": ["Plane-wave PAW DFT, with waves that fade out about a cutoff of 510 eV and end at 561, the one k-point (¼, ¼, ¼) and 0.01 eV of Gaussian smearing. A learned potential proposed each route, and r²SCAN and HSE06 each relaxed its ends and its elastic band, unless a member's note says otherwise. The other hybrids are single points on HSE06's path, and the other functionals on r²SCAN's. Each member has its own lowest route, so the partner atoms can differ, as well as what the series changes. A route has a start and an end. Each is this route's own local minimum, with the reactants or the products side by side, and their lowest form can lie well under it. A site alone was relaxed once from the clean stack's structure, with no search for lower forms. Against 10 measured activation energies of H₂'s reaction with dangling bonds and of the H's loss, with zero-point terms, HSE06 was 0.35 eV off on average (16% of their size). That missed our marks, but beat predicting no change between like cases. The others' mean misses were: HISS 0.36 eV (17%), r²SCAN 0.39 eV (18%). At the Si and Ge of a channel, its barriers counted from H₂ in the gas were on average 0.33 eV too low (21%), and its energies to free an H atom 0.48 eV too high (18%). Some of the measured barriers count from H₂ dissolved in the oxide, which could move that first error by 0.1 eV (6%) either way. Those are all in Si, SiGe, SiC or SiO₂, and no other material's, passivant's or step's energy was checked."], "members": [{"member": "at a depth of -0.3 Å (O99, which was bonded to two O and two Si)", "note": "In HSE06 the path passes a well of at least 0.35 eV, so it is more than one step, and only one of its tops was climbed.", "HSE06": -0.4, "HISS": -0.45, "r²SCAN": -0.5, "r²SCAN+rVV10": -0.47, "RPBE": -0.48}, {"member": "at a depth of 0.7 Å (O100, which was bonded to four O)", "note": "In HSE06 and r²SCAN the program warned that an end may lie above its minimum, which would make the barrier from it too low. In HSE06 the path dips at least 0.07 eV under its start on that side of the top, so the barrier from that dip is higher. In r²SCAN another route's start, with the reactants placed otherwise, lies 0.06 eV under this one's, so the barrier from there is that much higher.", "HSE06": -1.67, "HISS": -1.84, "r²SCAN": -1.72, "r²SCAN+rVV10": -1.68, "RPBE": -1.54}, {"member": "at a depth of 1.1 Å (O107, which was bonded to four O)", "note": "In HSE06 and r²SCAN an atom over 5 Å away moves by over 0.4 Å between the ends, so the energies may include a change in the stack itself. The two paths differ in whether O173–Hf208, Hf239–O273 and Hf239–O286 change, so some of the functionals' spread may come from that.", "HSE06": -2.61, "HISS": -3.06, "r²SCAN": -2.53, "r²SCAN+rVV10": -2.49, "RPBE": -1.58}], "agreement": {"margin": 0.05, "all methods": {"on_each_member's_sign": {"agree": 3, "disagree": 0}, "on_each_pair's_order": {"agree": 2, "disagree": 0, "too_close_to_tell": 1}}, "HISS against HSE06": {"on_each_member's_sign": {"agree": 3, "disagree": 0}, "on_each_pair's_order": {"agree": 3, "disagree": 0}, "mean_difference": -0.223, "mean_absolute_difference_as_percent_of_the_mean_size": 14.3, "mean_absolute_difference_in_changes_between_members_as_percent_of_their_mean_size": 18.1}, "r²SCAN against HSE06": {"on_each_member's_sign": {"agree": 3, "disagree": 0}, "on_each_pair's_order": {"agree": 3, "disagree": 0}, "mean_difference": -0.0233, "mean_absolute_difference_as_percent_of_the_mean_size": 4.9, "mean_absolute_difference_in_changes_between_members_as_percent_of_their_mean_size": 8.1}, "r²SCAN+rVV10 against HSE06": {"on_each_member's_sign": {"agree": 3, "disagree": 0}, "on_each_pair's_order": {"agree": 3, "disagree": 0}, "mean_difference": 0.0133, "mean_absolute_difference_as_percent_of_the_mean_size": 4.3, "mean_absolute_difference_in_changes_between_members_as_percent_of_their_mean_size": 8.6}, "RPBE against HSE06": {"on_each_member's_sign": {"agree": 3, "disagree": 0}, "on_each_pair's_order": {"agree": 2, "disagree": 0, "too_close_to_tell": 1}, "mean_difference": 0.36, "mean_absolute_difference_as_percent_of_the_mean_size": 26.5, "mean_absolute_difference_in_changes_between_members_as_percent_of_their_mean_size": 50.2}}}, {"quantity": "the top's height over the separated reactants, with the site neutral, any molecule in the gas and any carrier at the band edge of Si, in eV", "methods_and_checks": ["Plane-wave PAW DFT, with waves that fade out about a cutoff of 510 eV and end at 561, the one k-point (¼, ¼, ¼) and 0.01 eV of Gaussian smearing. A learned potential proposed each route, and r²SCAN and HSE06 each relaxed its ends and its elastic band, unless a member's note says otherwise. The other hybrids are single points on HSE06's path, and the other functionals on r²SCAN's. Each member has its own lowest route, so the partner atoms can differ, as well as what the series changes. A route has a start and an end. Each is this route's own local minimum, with the reactants or the products side by side, and their lowest form can lie well under it. A site alone was relaxed once from the clean stack's structure, with no search for lower forms. Against 10 measured activation energies of H₂'s reaction with dangling bonds and of the H's loss, with zero-point terms, HSE06 was 0.35 eV off on average (16% of their size). That missed our marks, but beat predicting no change between like cases. The others' mean misses were: HISS 0.36 eV (17%), r²SCAN 0.39 eV (18%). At the Si and Ge of a channel, its barriers counted from H₂ in the gas were on average 0.33 eV too low (21%), and its energies to free an H atom 0.48 eV too high (18%). Some of the measured barriers count from H₂ dissolved in the oxide, which could move that first error by 0.1 eV (6%) either way. Those are all in Si, SiGe, SiC or SiO₂, and no other material's, passivant's or step's energy was checked."], "members": [{"member": "at a depth of -0.3 Å (O99, which was bonded to two O and two Si)", "note": "In HSE06 the path passes a well of at least 0.35 eV, so it is more than one step, and only one of its tops was climbed.", "HSE06": 1.69, "HISS": 1.74, "r²SCAN": 1.27, "r²SCAN+rVV10": 1.11, "RPBE": 1.9}, {"member": "at a depth of 0.7 Å (O100, which was bonded to four O)", "note": "In HSE06 and r²SCAN the program warned that an end may lie above its minimum, which would make the barrier from it too low. In HSE06 the path dips at least 0.07 eV under its start on that side of the top, so the barrier from that dip is higher. In r²SCAN another route's start, with the reactants placed otherwise, lies 0.06 eV under this one's, so the barrier from there is that much higher.", "HSE06": 1.08, "HISS": 1.18, "r²SCAN": 0.82, "r²SCAN+rVV10": 0.67, "RPBE": 1.16}, {"member": "at a depth of 1.1 Å (O107, which was bonded to four O)", "note": "In HSE06 and r²SCAN an atom over 5 Å away moves by over 0.4 Å between the ends, so the energies may include a change in the stack itself. The two paths differ in whether O173–Hf208, Hf239–O273 and Hf239–O286 change, so some of the functionals' spread may come from that.", "HSE06": 0.75, "HISS": 0.73, "r²SCAN": 0.57, "r²SCAN+rVV10": 0.42, "RPBE": 1.18}], "agreement": {"margin": 0.05, "all methods": {"on_each_member's_sign": {"agree": 3, "disagree": 0}, "on_each_pair's_order": {"agree": 2, "disagree": 0, "too_close_to_tell": 1}}, "HISS against HSE06": {"on_each_member's_sign": {"agree": 3, "disagree": 0}, "on_each_pair's_order": {"agree": 3, "disagree": 0}, "mean_difference": 0.0433, "mean_absolute_difference_as_percent_of_the_mean_size": 4.8, "mean_absolute_difference_in_changes_between_members_as_percent_of_their_mean_size": 12.8}, "r²SCAN against HSE06": {"on_each_member's_sign": {"agree": 3, "disagree": 0}, "on_each_pair's_order": {"agree": 3, "disagree": 0}, "mean_difference": -0.287, "mean_absolute_difference_as_percent_of_the_mean_size": 24.4, "mean_absolute_difference_in_changes_between_members_as_percent_of_their_mean_size": 25.5}, "r²SCAN+rVV10 against HSE06": {"on_each_member's_sign": {"agree": 3, "disagree": 0}, "on_each_pair's_order": {"agree": 3, "disagree": 0}, "mean_difference": -0.44, "mean_absolute_difference_as_percent_of_the_mean_size": 37.5, "mean_absolute_difference_in_changes_between_members_as_percent_of_their_mean_size": 26.6}, "RPBE against HSE06": {"on_each_member's_sign": {"agree": 3, "disagree": 0}, "on_each_pair's_order": {"agree": 2, "disagree": 0, "too_close_to_tell": 1}, "mean_difference": 0.24, "mean_absolute_difference_as_percent_of_the_mean_size": 20.5, "mean_absolute_difference_in_changes_between_members_as_percent_of_their_mean_size": 37.2}}}]}